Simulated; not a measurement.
{"property": "how strain changes a hop's barrier", "host": "rutile GeO2", "formula": "GeO2", "defect": "an interstitial Ar", "symbol": "Ar_i", "method": "Plane-wave PAW DFT, in a supercell of 144 sites with one k-point away from Γ, Gaussian smearing of 0.01 eV and no symmetry, at 0 K and without vibrations, dispersion or spin–orbit coupling. The starts are the lowest form and the highest saddle of the lowest path for long-range travel that a search with elastic bands had found in r²SCAN, without strain and with an older build. r²SCAN relaxed the atoms to 0.005 eV/Å without strain, and to 0.01 at each strain of the series. The saddle, to twice those forces, came from a minimum-mode search that tested its curvature and order once but not its ends, and was mostly followed by relaxations across that mode and our own Newton steps along it. HSE06 and PBEsol each moved the atoms again, without strain. Each method has its own lattice and elastic constants, and its cutoff's middle is 570 eV in r²SCAN, 510 eV in HSE06 and 510 eV in PBEsol. Each relaxed cell was searched for lower electronic states. A strained one starts from the unstrained structure and magnetic order, so another form may come lower under strain. Dipoles come from the stress less the perfect supercell's, averaged over the defect's own symmetry.", "known_error": "This kind missed its check against measurements. The main methods missed five measured migration volumes, all small, by 93% of their mean size on average. Only one was in a host with a gap, germanium, where r²SCAN has the right sign but over twice the size. No saddle's anisotropy was checked. A migration volume can depend on the supercell's size, mostly in oxides and Ge. In r²SCAN a larger supercell changed 13 of 77 migration volumes by over 10% and 0.5 Å³, with a median of 19% among those. Ten of them were among the 32 in oxides, and two among the five in Ge.", "definitions": "Strain and stress are positive in tension. The conventional cell's a lies along x and its b in the plane of x and y, and tensors are listed as xx, yy, zz, yz, xz and xy. The elastic dipole is minus the formation energy's slope in the strain, with the atoms' chemical potentials fixed. The relaxation volume is that energy's slope in the pressure, where 1 Å³ is 6.24 meV/GPa. It's the crystal's change of volume at a fixed number of sites. An atom's listed neighbours are only its nearest, and may leave out bonds that are over about a tenth longer. The barrier is the saddle's energy over the lowest form's, which needn't lie beside it, and leaves out the defect's formation. The migration dipole is the saddle's less the mean over the lowest form's orientations, and a positive migration volume means that pressure raises the barrier. Under biaxial strain the crystal is a film on the named plane with a free face, and under uniaxial stress a bar along the named direction with free sides, both by linear elasticity. Slopes are for the printed orientation under each equivalent plane or direction. The series takes at each sign the one that lowers the energy most, as if the defect could turn, and does so for the form and the saddle separately, so it gives the easiest copy of this hop, which needn't be enough for long-range travel. The barrier's slopes hold only while a strain splits the lowest form's orientations by less than kT.", "notes": ["This charge needn't be the stable one at a given Fermi level.", "Without strain, one such path runs only along one line, or any equivalent one, and the search found none as low that spreads further."], "host_crystal": {"space_group": "P4_2/mnm", "a_b_c_Å": {"r²SCAN": [4.412, 4.412, 2.87], "HSE06": [4.408, 4.408, 2.861], "PBEsol": [4.428, 4.428, 2.884]}, "volume_per_atom_Å3": {"r²SCAN": 9.31, "HSE06": 9.27, "PBEsol": 9.42}, "bulk_modulus_GPa": {"r²SCAN": 241, "HSE06": 244, "PBEsol": 220}, "elastic_constants_in_r²SCAN_GPa": {"C11": 324, "C12": 181, "C13": 177, "C33": 581, "C44": 157, "C66": 259}, "band_gap_eV": {"r²SCAN": 2.5, "HSE06": 3.85, "PBEsol": 1.58}, "gap_under_pressure_meV_per_GPa": {"r²SCAN": 51.4, "HSE06": 52.8, "PBEsol": 51.4}}, "lowest_form": {"charge": 0, "net_spin_μB": 0, "structure_in_r²SCAN": {"point_group_within_0.1_Å": "-4", "in_words": "One Ar lies between the sites, with 4 O at 2.24 to 2.25 Å, 4 Ge at 2.50 Å and 4 O at 2.65 Å. One O has 2 Ge at 1.82 to 1.94 Å, and lies 0.51 Å from a site of O, which in the perfect crystal has 3 neighbours at a mean 1.89 Å. The host's other largest moves are O by 0.51 Å, O by 0.51 Å and O by 0.50 Å.", "nearest_atoms_Å": ["O 0.57 0.88 -0.39", "Ar -0.57 -0.88 0.39", "Ge -0.52 1.40 -1.76", "Ge -0.49 1.52 1.10", "Ge 1.83 -0.96 -0.32", "O -2.34 0.26 1.18", "O 1.19 -2.03 1.18", "O -1.72 -2.65 -0.39", "Ge -2.97 -0.80 -0.32", "Ge -0.65 -3.28 1.10", "O -1.43 -2.25 2.49", "O 0.79 -1.74 -1.71", "O -1.94 -0.02 -1.71", "O 0.29 0.48 2.49"]}, "Bader_charges_and_volumes_in_r²SCAN": "Ar -0.08 e and 12.6 Å³; O -1.24 e and 10.1 Å³; the perfect host's Ge +2.61 e and 5.9 Å³; the perfect host's O -1.31 e and 11.0 Å³", "elastic_dipole_eV": {"r²SCAN": [37.3, 37.3, 17.1, 0.0, 0.0, 0.0], "HSE06": [38.3, 38.3, 16.4, 0.0, 0.0, 0.0], "PBEsol": [32.6, 32.6, 15.9, 0.0, 0.0, 0.0]}, "relaxation_volume_Å3": {"r²SCAN": 22.7, "HSE06": 23.1, "PBEsol": 21.9}}, "saddle": {"charge": 0, "net_spin_μB": 0, "structure_in_r²SCAN": {"point_group_within_0.1_Å": "m", "in_words": "One Ar lies between the sites, with 6 O at 2.19 to 2.41 Å and 1 Ge at 2.24 Å. One O has 2 Ge at 1.82 Å, and lies 0.84 Å from a site of O, which in the perfect crystal has 3 neighbours at a mean 1.89 Å. The host's other largest moves are O by 0.41 Å, O by 0.36 Å, O by 0.36 Å and Ge by 0.36 Å.", "nearest_atoms_Å": ["O 1.01 0.43 0.00", "Ar -1.01 -0.43 0.00", "Ge 1.29 -0.66 -1.43", "Ge 1.29 -0.66 1.43", "Ge -1.35 1.78 0.00", "O -2.81 -1.82 0.00", "O -2.26 0.89 -1.50", "O -2.26 0.89 1.50", "O -0.19 -2.19 1.43", "O -0.19 -2.19 -1.43"]}, "Bader_charges_and_volumes_in_r²SCAN": "Ar -0.04 e and 13.0 Å³; O -1.22 e and 9.7 Å³", "elastic_dipole_eV": {"r²SCAN": [43.2, 37.1, 19.0, 0.0, 0.0, -8.0], "HSE06": [43.8, 37.0, 18.6, 0.0, 0.0, -8.1], "PBEsol": [38.1, 33.6, 17.6, 0.0, 0.0, -7.2]}, "relaxation_volume_Å3": {"r²SCAN": 24.5, "HSE06": 24.4, "PBEsol": 24.1}}, "hop": {"largest_moves_between_its_ends": "Ar by (0.0, 0.0, 1.4) Å", "barrier_eV": {"r²SCAN": 0.24, "HSE06": 0.22, "PBEsol": 0.27}, "migration_dipole_eV": {"r²SCAN": [5.9, -0.2, 2.0, 0.0, 0.0, -8.0], "HSE06": [5.4, -1.3, 2.3, 0.0, 0.0, -8.1], "PBEsol": [5.4, 0.9, 1.6, 0.0, 0.0, -7.2]}, "migration_volume_Å3": {"r²SCAN": 1.8, "HSE06": 1.4, "PBEsol": 2.2}, "slopes_of_the_barrier": {"meV_per_%_of_biaxial_strain": {"(0 0 1)": {"r²SCAN": -45, "HSE06": -27, "PBEsol": -54}}, "meV_per_%_of_strain_under_uniaxial_stress": {"[1 0 0]": {"r²SCAN": -56, "HSE06": -57, "PBEsol": -47}, "[0 1 0]": {"r²SCAN": 33, "HSE06": 42, "PBEsol": 20}}}, "classical_rates_with_an_assumed_prefactor_of_1e13_per_s": {"at_400_°C": {"log10_of_hops_per_s": {"r²SCAN": 11.2, "HSE06": 11.3, "PBEsol": 11.0}, "factor_at_1_GPa_of_pressure": {"r²SCAN": 0.82, "HSE06": 0.86, "PBEsol": 0.79}, "range_of_the_methods_in_decades": 0.4}}}, "agreement_of_the_methods": "Each of the defect's volumes and slopes has 3 methods. Of the 6 that aren't close to zero, they agree on every sign, and their range is a median 27% of the largest size.", "series_in_r²SCAN": {"hydrostatic_pressure": {"volume_change_%": [-1.5, 0.0, 1.5], "pressure_GPa": [3.79, 0.0, -3.44], "lowest_form": {"change_in_formation_energy_meV": [502, 0, -523], "mean_distance_from_Ar_to_its_4_nearest_O_Å": [2.23, 2.245, 2.261]}, "saddle": {"change_in_formation_energy_meV": [552, 0, -553], "mean_distance_from_Ar_to_its_6_nearest_O_Å": [2.32, 2.332, 2.346]}, "barrier_eV": [0.294, 0.244, 0.213]}, "biaxial_strain_on_(0 0 1)": {"strain_%": [-2.0, -1.0, 0.0, 1.0, 2.0], "stress_GPa": [-8.91, -4.21, 0.0, 3.72, 6.98], "volume_change_per_unit_strain": 1.39, "lowest_form": {"change_in_formation_energy_meV": [1122, 601, 0, -678, -1413], "mean_distance_from_Ar_to_its_4_nearest_O_Å": [2.214, 2.225, 2.245, 2.268, 2.292]}, "saddle": {"change_in_formation_energy_meV": [1324, 674, 0, -702, -1446], "mean_distance_from_Ar_to_its_6_nearest_O_Å": [2.307, 2.319, 2.332, 2.348, 2.366]}, "barrier_eV": [0.446, 0.317, 0.244, 0.219, 0.212]}, "uniaxial_stress_along_[1 0 0]_unless_another_is_named": {"strain_%": [-1.0, 0.0, 1.0], "stress_GPa": [-2.09, 0.0, 2.06], "volume_change_per_unit_strain": 0.37, "lowest_form": {"change_in_formation_energy_meV": [169, 0, -173], "mean_distance_from_Ar_to_its_4_nearest_O_Å": [2.239, 2.245, 2.251]}, "saddle": {"direction": ["[0 1 0]", null, "[1 0 0]"], "change_in_formation_energy_meV": [140, 0, -225], "mean_distance_from_Ar_to_its_6_nearest_O_Å": [2.326, 2.332, 2.334]}, "barrier_eV": [0.215, 0.244, 0.192]}}, "run_times": ["r²SCAN relaxation and search for lower states of the perfect supercell, in the DFT code (144 atoms): 155 s on 8 vCPUs (Intel Xeon).", "r²SCAN relaxation and search for lower states, in the DFT code (145 atoms): 140 s on 8 vCPUs (AMD EPYC 9755).", "r²SCAN relaxations and searches for lower states under strain of the perfect supercell, in the DFT code, 4 runs (144 atoms): 183 to 333 s each on 8 vCPUs (AMD EPYC).", "r²SCAN relaxations and searches for lower states under strain, in the DFT code (145 atoms): 1,325 s on 8 vCPUs (AMD EPYC 9755).", "r²SCAN saddle search and search for lower states, in the DFT code (145 atoms): 644 s on 8 vCPUs (AMD EPYC 9755).", "r²SCAN saddle searches and searches for lower states under strain, in the DFT code (145 atoms): 1,180 s on 8 vCPUs (AMD EPYC 9755).", "HSE06 relaxation and search for lower states of the perfect supercell, in the DFT code (144 atoms): 21 s on one H200.", "HSE06 relaxation and search for lower states, in the DFT code (145 atoms): 25 s on one H100.", "HSE06 saddle search and search for lower states, in the DFT code (145 atoms): 24 s on one H100.", "PBEsol relaxation and search for lower states of the perfect supercell, in the DFT code (144 atoms): 51 s on 8 vCPUs (AMD EPYC).", "PBEsol relaxation and search for lower states, in the DFT code (145 atoms): 107 s on 8 vCPUs (AMD EPYC 9755).", "PBEsol saddle search and search for lower states, in the DFT code (145 atoms): 94 s on 8 vCPUs (AMD EPYC 9755)."]}